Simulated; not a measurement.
{"formula": "MgIrZn4", "space_group": "P6/mmm", "property": "relaxed structure and formation energy", "method": {"name": "r²SCAN", "program": "dft", "known_error": "On alloys and other crystals with few anions or none in our tests, it missed measured formation enthalpies by 0.05 eV per atom and volumes by 1.5% on average. Its competing phases and elements may have used any of our builds. Put on one zero, their energies agreed within 0.13 meV per atom in nine of ten, but about one magnetic run in fifty ended in another state."}, "notes": ["A learned potential took the relaxation's first steps, and DFT finished it. No distortion of lower symmetry was looked for, except any that an order of spins or orbitals brings, so the crystal may be unstable against one.", "The values with spin–orbit coupling rest on a further run, with no atom moved. All the others leave it out.", "The hull is built from a list of measured and predicted phases of these elements, in the same method. Most of those were relaxed by a learned potential and then loosely by DFT, which in a few left the potential's cell as it was.", "In our tests the cohesive energies of 22 transition metals missed by 0.4 eV per atom on average, and a compound carries its elements' errors in proportion.", "The states at the Fermi level are averaged over about 0.1 eV.", "The formation energy is relative to hcp Mg, fcc Ir and hcp Zn.", "Our list of phases has no other structure of this formula, so none was compared."], "values": {"formation_energy_eV_per_atom": -0.243, "energy_above_hull_meV_per_atom": 66, "cohesive_energy_eV_per_atom": 2.7, "band_gap_eV": 0.0, "states_at_fermi_level_per_eV_per_atom": 0.22, "unenhanced_sommerfeld_coefficient_mJ_per_K2_per_mol_of_atoms": 0.52, "density_g_per_cm3": 9.16, "volume_Å3_per_atom": 14.44, "magnetic_order": "none", "formation_energy_with_spin_orbit_eV_per_atom": -0.237, "band_gap_with_spin_orbit_eV": 0.0, "states_at_fermi_level_with_spin_orbit_per_eV_per_atom": 0.22, "dimensions_of_bonding": 3, "is_polar": false, "nearest_neighbours_Å": {"Zn–Zn": 2.46, "Mg–Ir": 2.75}, "neighbours": {"Mg": "2 Ir at 2.75 Å and 12 Zn at 2.88 Å", "Ir": "2 Mg at 2.75 Å and 12 Zn at 2.77 Å", "Zn": "5 Zn (3 at 2.46, 1 at 2.53 and 1 at 2.98 Å), 3 Ir at 2.77 Å and 3 Mg at 2.88 Å"}, "lowest_mixture_of_other_formulas": [{"formula": "Mg2IrZn3", "space_group": "R-3m", "share_of_atoms": 0.5, "formation_energy_eV_per_atom": -0.386, "structure_is_from": "Alexandria"}, {"formula": "Ir2Zn11", "space_group": "I-43m", "share_of_atoms": 0.361, "formation_energy_eV_per_atom": -0.225, "structure_is_from": "the Materials Project"}, {"formula": "IrZn4", "space_group": "C2/c", "share_of_atoms": 0.139, "formation_energy_eV_per_atom": -0.25, "structure_is_by_analogy": true}], "energy_above_that_mixture_meV_per_atom": 66}, "structure": {"cell": {"a": 4.261, "c": 5.509}, "sites": [["Mg", "1a", 0, 0, 0], ["Ir", "1b", 0, 0, 0.5], ["Zn", "4h", "1/3", "2/3", 0.2706]], "relaxed_in": "r²SCAN", "before_relaxation": {"source": "a calculated one from the Alexandria database", "space_group": "P6/mmm", "cell": {"a": 4.329, "c": 5.528}, "sites": [["Mg", "1a", 0, 0, 0], ["Ir", "1b", 0, 0, 0.5], ["Zn", "4h", "1/3", "2/3", 0.268]]}}, "notes_on_the_results": {"notes": ["No lower state came from starting with parallel or opposed spins."]}, "run_times": {"relaxation_and_ground_state": ["The learned potential PET-MAD, first guess at the structure, which DFT may not use (6 atoms): 9 s on 4 vCPUs (AMD EPYC).", "r²SCAN single point, 9 runs: from 5 s (6 atoms, 448 k-points, light settings) to 17 s (12 atoms, 224 k-points, spin-polarised, light settings) on 4 vCPUs (AMD EPYC), summing to 75 s.", "r²SCAN single point (12 atoms, 256 k-points, spin-polarised, light settings): 11 s on 16 vCPUs (AMD EPYC).", "r²SCAN relaxation (6 atoms, 567 k-points, 5 steps): 10 s on 4 vCPUs (AMD EPYC).", "r²SCAN single point with band energies (6 atoms, 567 k-points, bands at 218 k-points): 9 s on 4 vCPUs (AMD EPYC).", "r²SCAN single point with density of states (6 atoms, 294 k-points, 2,352-point k-mesh for the density of states): 9 s on 4 vCPUs (AMD EPYC).", "r²SCAN+SOC single point with density of states (6 atoms, 294 k-points, 2,352-point k-mesh for the density of states): 12 s on 16 vCPUs (AMD EPYC).", "Together these used 14 vCPU-minutes."]}}